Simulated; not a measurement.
{"formula": "BaSnO3", "space_group": "R-3m", "property": "orbital make-up of the electronic states", "method": {"name": "r²SCAN, with Löwdin's projections of the states", "program": "our DFT code", "known_error": "In our tests on 61 crystals, our DFT code and VASP agreed within 0.05 eV on a centre and 1 point on a share nine times in ten, but another choice of orbitals often changes a share by 10 to 60% of itself, and typically moves a centre by 0.1 eV, or by 0.3 for an early metal's d and 0.7 for a metal's p."}, "notes": ["Our DFT code projects the states on free atoms' orbitals, made orthogonal by Löwdin's method, and our own script averages over energy, so counts and shares are approximate.", "A shell's centre is the mean energy of the middle 80% of its filled states, over all its element's atoms, and its marks are the means around their 10% and 90% points. Its count includes its share of the bonds, so a formally empty shell has one too.", "What a shell has below the lowest energy that is counted, as in the 2s bands of N, O and F, is left out, so its count can be short.", "Energies are from the valence-band top, and states are counted down to −12 eV, or −17 for Ba 5p and Sn 5s. A shell may have gaps between its marks, so its centre is a mean and needn't be a level. Weight in a distant band can pull a mark far out, and the centre too.", "The shares of the highest filled and the lowest empty state are means over any states that are degenerate with them. Those within 0.3 eV can differ, since a flatter band nearby can outweigh that state.", "The empty d shell of Ba is projected on for the shares, and not for the counts.", "The d shell of Ba is wide enough to take in part of the neighbours' states, so its weight in the filled states can be too high.", "These states are calculated without spin–orbit coupling, which would split Ba 5p and Sn 5p.", "The remaining notes are on the crystal's structure and ground state.", "The gap in r²SCAN is typically 20 to 30% too narrow, by our tests."], "caution": "Some of these results are doubtful; see the notes after them.", "structure": {"cell": {"a": 5.927, "c": 22.816}, "sites": [["Ba", "3a", 0, 0, 0], ["Ba", "6c", 0, 0, 0.2131], ["Sn", "3b", 0, 0, 0.5], ["Sn", "6c", 0, 0, 0.3797], ["O", "9e", 0.5, 0, 0], ["O", "18h", 0.1545, 0.8455, 0.5584]], "relaxed_in": "r²SCAN", "starting_structure": "a calculated one from the Open Quantum Materials Database"}, "values": {"filled_shells": {"Ba 5p": {"electrons_per_atom": 5.9, "centre_eV": -10.9, "lower_mark_eV": -11.1, "upper_mark_eV": -10.6}, "Sn 5s": {"electrons_per_atom": 0.6, "centre_eV": -6.09, "lower_mark_eV": -7.5, "upper_mark_eV": -4.3}, "Sn 5p": {"electrons_per_atom": 0.9, "centre_eV": -3.45, "lower_mark_eV": -5.8, "upper_mark_eV": -2.1}, "O 2p": {"electrons_per_atom": 5.2, "centre_eV": -1.74, "lower_mark_eV": -4.6, "upper_mark_eV": -0.4}}, "shares_within_0.3_eV_of_the_valence_band_top_percent": {"O 2p": 96, "Ba 5d": 1, "the rest": 2}, "shares_within_0.3_eV_of_the_conduction_band_bottom_percent": {"Sn 5s": 34, "O 2p": 16, "Sn 5p": 3, "Ba 5d": 1, "the rest": 45}, "shares_of_the_highest_filled_state_percent": {"O 2p": 99, "the rest": 1}, "shares_of_the_lowest_empty_state_percent": {"Sn 5s": 33, "O 2p": 13, "Sn 5p": 3, "Ba 5d": 1, "the rest": 49}}, "ground_state": {"method": "r²SCAN", "program": "our DFT code", "energy_above_hull_meV_per_atom": 114, "magnetic_order": "none"}, "notes_on_the_results": {"notes": ["The highest energy at which Ba 5p holds most of the states is −10.65 eV, and the next band begins 2.65 eV above that.", "The rest of the states lies in shells that aren't named, such as most elements' outer s, or in no orbital, as between the atoms. At the conduction-band bottom it is so large that the named shells are a poor description. Most metals' empty p shells aren't projected on, so their neighbours' counts and shares take in part of that weight.", "The remaining notes are on the crystal's structure and ground state.", "The crystal lies 114 meV per atom above another structure of this formula, a measured one (COD 1538370) in space group Pm-3m."]}, "run_times": {"this_property": ["Our DFT code, r²SCAN single point with density of states, 2 runs (15 atoms, 5×5×5 k-mesh, 11×11×11 k-mesh for the density of states): 20 to 25 s each on 16 vCPUs (AMD EPYC).", "Of these, the runs added for the analysis of the shells (methods run: r²SCAN) used 5.3 vCPU-minutes.", "Of these, the runs added for the analysis of the band edges (methods run: r²SCAN) used 6.7 vCPU-minutes.", "A calculation may also rest on runs that weren't added for it."]}}